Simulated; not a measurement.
{"formula": "Lu2Au", "space_group": "Pnma", "property": "orbital make-up of the electronic states", "method": {"name": "r²SCAN, with Löwdin's projections of the states", "program": "our DFT code", "known_error": "In our tests on 61 crystals, our DFT code and VASP agreed within 0.05 eV on a centre and 1 point on a share nine times in ten, but another choice of orbitals often changes a share by 10 to 60% of itself, and typically moves a centre by 0.1 eV, or by 0.3 for an early metal's d and 0.7 for a metal's p."}, "notes": ["Our DFT code projects the states on free atoms' orbitals, made orthogonal by Löwdin's method, and our own script averages over energy, so counts and shares are approximate.", "A shell's centre is the mean energy of the middle 80% of its filled states, over all its element's atoms, and its marks are the means around their 10% and 90% points. Its count includes its share of the bonds, so a formally empty shell has one too.", "Energies are from the Fermi level, and states are counted down to −12 eV, or −17 for Lu 5d. A shell may have gaps between its marks, so its centre is a mean and needn't be a level. Weight in a distant band can pull a mark far out, and the centre too.", "Densities of states are of both spins, and are converged to about 5%, except beside narrow peaks and in dips. Those at the Fermi level are averaged over about 0.1 eV, so beside a steep edge they take in its tail.", "The rest of the states lies in shells that aren't named, such as most elements' outer s, or in no orbital, as between the atoms. Most metals' empty p shells aren't projected on, so their neighbours' counts and shares take in part of that weight.", "The d shell of Lu is wide enough to take in part of the neighbours' states, so its weight in the filled states and at the Fermi level can be too high.", "r²SCAN puts Lu's filled 4f levels too high, so their centre is too shallow.", "These states are calculated without spin–orbit coupling, which would split Au 5d and Lu 4f."], "values": {"filled_shells": {"Lu 5d": {"electrons_per_atom": 2.2, "centre_eV": -2.03, "lower_mark_eV": -5.5, "upper_mark_eV": -0.2}, "Lu 4f": {"electrons_per_atom": 14.0, "centre_eV": -5.18, "lower_mark_eV": -5.5, "upper_mark_eV": -4.9}, "Au 5d": {"electrons_per_atom": 9.4, "centre_eV": -5.33, "lower_mark_eV": -5.7, "upper_mark_eV": -4.8}}, "states_at_the_fermi_level_per_eV_per_atom": 0.53, "mean_states_per_eV_per_atom_in_ranges_from_the_fermi_level": {"−1.5 to 0 eV": 0.7, "−0.3 to 0 eV": 0.84, "0 to 0.3 eV": 0.64, "0 to 1.5 eV": 0.76}, "shares_at_the_fermi_level_percent": {"Lu 5d": 76, "Au 5d": 3, "the rest": 21}, "states_at_the_fermi_level_per_eV_per_atom_of_its_element": {"Lu 5d": 0.61, "Lu 4f": 0.002, "Au 5d": 0.051}}, "structure": {"cell": {"a": 6.925, "b": 4.835, "c": 8.674}, "sites": [["Lu", "4c", 0.0153, 0.25, 0.1779], ["Lu", "4c", 0.1483, 0.25, 0.5784], ["Au", "4c", 0.2429, 0.25, 0.9007]], "relaxed_in": "r²SCAN", "starting_structure": "a calculated one from the Materials Project"}, "ground_state": {"method": "r²SCAN", "program": "our DFT code", "energy_above_hull_meV_per_atom": 0, "magnetic_order": "none"}, "notes_on_the_results": {"notes": ["Within 1.5 eV of the Fermi level the density of states, per eV and atom and averaged over about 0.1 eV, is highest (1.73) at +1.35 eV. Within 1.5 eV of the Fermi level it is lowest (0.20) at +0.65 eV."]}, "run_times": {"this_property": ["Our DFT code, r²SCAN single point with density of states (12 atoms, 160 k-points, 1,120-point k-mesh for the density of states): 80 s on 16 vCPUs (AMD EPYC)."]}}